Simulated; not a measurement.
{"property": "capture of carriers at a defect's level", "host": "Hf₀.₅Zr₀.₅O₂ in hafnia's polar orthorhombic form, with Hf and Zr in alternate (001) planes", "formula": "HfZrO4", "space_group": "Pc", "defect": "Al on a site of Hf next to an interstitial H", "symbol": "Al_Hf–H_i", "level": "(-1/-2)", "method": "Every value is calculated by DFT, and not measured, in our plane-wave PAW DFT code. Each is under its method's name: the screened hybrid HSE06; DD-r²SCAN, which is r²SCAN with a share of 1/ε∞ = 0.205 of unscreened exact exchange; the middle-range hybrid HISS; or plain r²SCAN, whose gap is too narrow. The cell has 144 sites, on r²SCAN's lattice, with one mean-value k-point and smooth cutoffs centred on 510 eV (HSE06 and HISS) and 540 eV (DD-r²SCAN and r²SCAN). Each charge's start came from a search of many sites, shapes and spins in r²SCAN and HSE06, on an earlier build. HSE06 relaxed those starts. To find two states that a downhill path joins, one charge's structure is then given the other charge and relaxed. Each method relaxed both states at those spins, and followed each along the line through the minima, with closed shells kept unpolarised. Lower electronic states were searched for at both minima's structures, and not at the other points. The points take a looser SCF tolerance than the default, which moved a test's energy by under 0.2 meV. Where the carrier leaves its orbital on the defect, the difference of the two curves is extended as a straight line. Levels have Kumagai and Oba's correction (Phys. Rev. B 89, 195205), and count from that method's own band edges. The ions beyond the cell are added, as a second vibration that a point charge displaces, to the relaxation energies, Huang–Rhys factors, light, barriers and cross-sections. Cross-sections follow Alkauskas, Yan and Van de Walle (Phys. Rev. B 90, 075202), on each method's anharmonic curves. All take HSE06's electron–phonon coupling with the bands within 26 meV of the edge, uncorrected for the cell's charge, and a point charge's Sommerfeld factor at HSE06's harmonic mean mass. That analysis is by our own code. There is no spin–orbit coupling, dispersion term, vibrational entropy or narrowing of the gap by vibrations.", "lab_check": {"result": "This kind missed most of the marks that were set before it was compared with measurements. Only its levels passed. The figures are HSE06's, mostly for Si, Ge and GaN, and no gate oxide or silicon nitride was checked.", "levels": "Passed in HSE06 and DD-r²SCAN, and missed in the other two. 55 of 57 were found, and missed by 0.13 eV on average (10% of the gap), and by up to 0.67. DD-r²SCAN's missed by 0.13, HISS's by 0.18 and r²SCAN's by 0.28. Differences within a host missed by 0.14 eV, which is 90% of their mean size, though those over 0.2 eV had the right sign in 93% of pairs. The only three in oxides (Ga₂O₃ and ZnO) were all about 0.4 eV too shallow (34 to 71% of their depth). HSE06's gaps of GaN and AlN are 8% too narrow, and the other hybrids' 5 to 16% too wide. Oxides' gaps may be further off.", "relaxation_energies": "Missed. 20 were too large by 0.17 eV on average (53% of the measured mean), as an offset and not a factor, and the other hybrids' were larger still. In GaN about 0.07 eV of that comes from how the measured ones are defined. Changes within a host were good to 28%, and those over 0.1 eV had the right sign in 96% of pairs. Ten phonon energies were 37% too low, largely as they leave out the ions beyond the cell.", "light": "Missed. All 16 energies were too low, by 0.45 eV on average (17%; DD-r²SCAN's missed by 12% and HISS's by 11%) and by up to 1.3 in ZnO, though changes over 0.2 eV within a host all had the right sign. Ten widths in GaN were within 11% on average, but their order was unreliable.", "cross_sections": "Missed badly. 30 of 44 got a value. The 16 that release under three times their relaxation energy were off by a median factor of 10, and by up to 10⁵. The other 14 were off by a median factor of about 6,000, and by up to 10¹⁰ or more, nearly all too low, as were all 7 at attractive centres.", "barriers": "Missed. The cross-sections' own had a value for only 11, which missed by 0.02 eV on average, or as much as their size. Of the 16 classical barriers on the curves, 8 were under 0.1 eV, and the rest were 0.12 to 2.3 eV. So a high barrier or a small cross-section here doesn't show that the real capture is slow."}, "known_error": "A random sample, of 69 levels of 25 defects, was repeated in HSE06 in a cell about twice as large, at one k-point. In gaps over 2 eV the levels moved by 0.3% of the gap on average, the relaxation energies by 1.5% of their mean and the barriers by 5% of theirs. In narrower gaps those were 1.3%, 7% and 27%, the last mostly in a few cases. Cross-sections typically moved under twofold, but at worst by over 10⁵ (in Ge). By the later, fuller set of those repeats, about one in nine distances between the minima, and one in seven Huang–Rhys factors, moved by 10% or more. Searching 26 crossings in all coordinates changed their barriers by about 20% of their mean, and lowered 5 by over 0.1 eV. In a small cell, VASP's HSE06 repeated 172 sums of the two relaxation energies to 0.3% of their mean in the wider gaps, and to 0.5% in the narrower. In one more it ended in another electronic state, and was 55% higher. A barrier that rests on an extended curve is rough. Searching 61 defects again, with three times the random moves, found a lower state at 7 of their 183 stable charges (4%).", "definitions": "Q is the mass-weighted distance along the straight line from the higher charge's minimum (x = 0) to the lower's (x = 1). A charge's relaxation energy is its energy at the other's structure above its own minimum. Its phonon energy is from the cell's curvature along Q about that minimum, and its Huang–Rhys factor counts the phonons in its relaxation. A barrier on the curves is the least classical energy at which the two states meet, with the carrier at its band's edge. Tunnelling or a crossing off the line can make a real activation energy far lower, and a repulsive centre's field adds to it. Marcus's is (released − λ)²/4λ, for the mean relaxation energy λ, where the two are within twofold. A capture is inverted if it releases more than the final charge's relaxation energy. Light's energies are vertical ones, between the level and that band's edge. They're given where they lie in the gap and both charges keep the carrier on the defect, and don't show that it glows. A width is at half height, for a Gaussian. It takes one vibration along the line for all those in the cell, and so is narrower than they would give wherever soft and stiff ones both take part. A cross-section is for direct capture by many phonons alone, into one final structure, and is the coefficient over √(3kT/m), with the density-of-states mass. It leaves out capture through excited or hydrogen-like states, other vibrations, Auger capture and light, so a real one can be far larger. The carrier is taken to be in its band, though many oxides trap holes by themselves. A host's atom between the sites, with an empty site beside it, has sometimes just swung aside by about 1 Å, with its bonds whole. A small v is a vacancy.", "notes_with_values_in_HSE06_unless_they_name_another_method": ["In this host HSE06 traps a hole with no defect, about 0.35 eV from its band's edge. So a defect binds one only by as much as its level is deeper than that.", "Some of these results are doubtful; see the notes after them."], "band_gap_eV": {"HSE06": 5.62, "DD-r²SCAN": 6.33, "HISS": 6.49, "r²SCAN": 4.47}, "level_above_valence_band_eV": {"HSE06": 2.77, "DD-r²SCAN": 3.1, "HISS": 3.4}, "distance_between_the_minima_u½Å": {"HSE06": 7.51, "DD-r²SCAN": 7.56, "HISS": 7.63}, "longest_move_of_an_atom_Å": {"HSE06": 0.78, "DD-r²SCAN": 0.77, "HISS": 0.86}, "part_of_each_relaxation_energy_from_ions_beyond_the_cell_eV": 0.29, "states": [{"charge": -1, "net_spin_μB": 1, "structure_in_HSE06": "One Al lies on a 7-fold site of Hf, with 6 O at 1.89 to 2.11 Å. One H lies between the sites, with 1 O at 0.98 Å. Those two atoms are 3.00 Å apart.", "relaxation_energy_eV": {"HSE06": 2.14, "DD-r²SCAN": 2.15, "HISS": 2.43}, "phonon_energy_meV": {"HSE06": 49, "DD-r²SCAN": 51, "HISS": 46}, "Huang_Rhys_factor": {"HSE06": 42.0, "DD-r²SCAN": 40.0, "HISS": 50.0}}, {"charge": -2, "net_spin_μB": 0, "structure_in_HSE06": "One Al lies on a 7-fold site of Hf, with 6 O at 1.90 to 2.10 Å. One H lies between the sites, with 1 Zr at 1.97 Å, 4 O at 2.12 to 2.28 Å and 2 Hf at 2.15 to 2.19 Å. Those two atoms are 3.32 Å apart. Of the host's other atoms, these have drawn together: Zr–O from 3.23 to 2.40 Å.", "relaxation_is_a_rough_one_from_an_extended_curve_in": "HSE06 and DD-r²SCAN", "relaxation_energy_eV": {"HSE06": 3.6, "DD-r²SCAN": 3.87, "HISS": 3.94}, "phonon_energy_meV": {"HSE06": 37, "DD-r²SCAN": 37, "HISS": 40}, "Huang_Rhys_factor": {"HSE06": 94.0, "DD-r²SCAN": 100.0, "HISS": 94.0}}], "electron_capture": {"reaction": "Al_Hf–H_i(-1) + e⁻ → Al_Hf–H_i(-2)", "centre": "repulsive", "energy_released_eV": {"HSE06": 2.85, "DD-r²SCAN": 3.23, "HISS": 3.09}, "barrier_rests_on_an_extended_curve_in": "HSE06 and DD-r²SCAN", "Marcus's_barrier_eV": {"HSE06": 0.0, "DD-r²SCAN": 0.0, "HISS": 0.0}, "absorbed_light_that_frees_the_carrier_eV": {"HSE06": 4.98, "DD-r²SCAN": 5.38, "HISS": 5.52}, "direct_multiphonon_cross_section_at_300_K_cm²": {"HSE06": 2.4e-22, "DD-r²SCAN": 5.9e-20, "HISS": "under 1e-24"}, "in_HSE06": {"coupling_eV_per_u½Å": 0.0093, "coupling_taken_at": "Al_Hf–H_i(-2)", "Sommerfeld_factor_at_300_K": 0.015, "coefficient_at_300_K_cm³_per_s": 2.1e-15, "cross_section_cm²": {"150 K": "under 1e-24", "450 K": 4e-20}, "its_activation_energy_near_300_K_eV": 0.39}}, "hole_capture": {"reaction": "Al_Hf–H_i(-2) + h⁺ → Al_Hf–H_i(-1)", "centre": "attractive", "energy_released_eV": {"HSE06": 2.77, "DD-r²SCAN": 3.1, "HISS": 3.4}, "Marcus's_barrier_eV": {"HSE06": 0.0, "DD-r²SCAN": 0.0, "HISS": 0.0}, "emitted_light_eV": {"HSE06": 0.64, "DD-r²SCAN": 0.95, "HISS": 0.97}, "its_width_at_0_K_eV": {"HSE06": 0.49, "DD-r²SCAN": 0.5, "HISS": 0.53}, "doubts_on_the_cross_section": "In HSE06, DD-r²SCAN and HISS the curves cross close to the minimum at which the coupling was taken, where a coupling that is linear in the move vanishes, so the cross-section may be off tenfold or more, mostly by being too small. An attractive centre often captures much faster through its hydrogen-like states.", "direct_multiphonon_cross_section_at_300_K_cm²": {"HSE06": 2.1e-15, "DD-r²SCAN": 1.1e-16, "HISS": 1.2e-16}, "its_range_among_the_hybrids_in_decades": 1.3, "in_HSE06": {"coupling_eV_per_u½Å": 0.062, "coupling_taken_at": "Al_Hf–H_i(-2)", "Sommerfeld_factor_at_300_K": 18.0, "coefficient_at_300_K_cm³_per_s": 1.6e-08, "cross_section_cm²": {"150 K": 2e-15, "450 K": 2.9e-15}, "its_activation_energy_near_300_K_eV": 0.01}}, "agreement_between_methods": {"the_level_lies": {"in the gap's lower half": "HSE06 and DD-r²SCAN", "in the gap's upper half": "HISS"}, "the_lower_barrier_on_the_curves_is": {"the hole's": "HSE06 and HISS", "the electron's": "DD-r²SCAN"}, "the_electron's_capture_is": {"not inverted": "HSE06, DD-r²SCAN and HISS"}, "the_hole's_capture_is": {"inverted": "HSE06, DD-r²SCAN and HISS"}, "range_of_λ_among_the_hybrids_as_percent_of_its_mean": 10}, "atoms_in_HSE06": {"orbital_that_takes_the_carrier": "By Löwdin's projections at x = 0.43 and one k-point, which can make like atoms differ, it has 23% on H1 (mostly s), 22% on Zr2 (mostly d) and 20% on O1 (mostly p), and 3% on the half of the atoms that is furthest from the defect.", "bonds_and_near_distances_that_change_most_Å_from_-1_to_-2": ["O1–H1 0.981 → 2.124", "Zr4–O1 3.318 → 2.397", "Zr2–H1 2.721 → 1.973", "Zr1–H1 2.536 → 3.151", "Hf2–H1 2.621 → 2.152", "O13–Hf1 2.273 → 2.710"], "columns": "atom | place at x = 0, in Å from the defect's middle | move to x = 1, in Å | moments at x = 0 and 1, in μB | Bader charges likewise", "nearest_atoms": ["Al1 | 1.48 0.15 0.17 | 0.01 0.05 0.00 | 0.00 0.00 | 2.58 2.59", "H1 | -1.48 -0.15 -0.17 | -0.32 0.06 0.71 | 0.03 0.00 | 0.56 -0.55", "O1 | -2.13 -0.70 -0.67 | -0.39 -0.42 -0.51 | 0.04 0.00 | -1.34 -1.39", "O2 | 1.85 -0.73 1.81 | -0.01 0.00 -0.01 | 0.00 0.00 | -1.46 -1.46", "O3 | 0.44 -1.28 -0.64 | -0.06 0.13 0.00 | 0.00 0.00 | -1.48 -1.48", "O4 | 3.01 -0.74 -0.66 | -0.02 -0.01 0.00 | 0.00 0.00 | -1.45 -1.45", "O5 | 0.04 1.22 1.08 | 0.02 0.04 0.05 | 0.02 0.00 | -1.47 -1.45", "O6 | 2.20 1.51 -1.19 | -0.02 -0.01 0.01 | 0.00 0.00 | -1.45 -1.46", "O7 | 2.59 1.57 1.27 | 0.03 0.01 0.01 | 0.00 0.00 | -1.42 -1.43", "O8 | -0.51 1.44 -1.42 | 0.00 0.00 -0.02 | 0.00 0.00 | -1.34 -1.33", "Hf1 | -1.24 -2.51 0.09 | -0.03 0.34 0.02 | 0.01 0.00 | 2.76 2.74", "Zr1 | -1.67 0.35 -2.65 | -0.04 -0.09 0.06 | 0.01 0.00 | 2.71 2.73", "O9 | -0.80 -1.50 1.88 | 0.01 0.01 0.14 | 0.01 0.00 | -1.37 -1.35", "O10 | -3.02 1.57 -1.27 | 0.03 -0.03 0.04 | 0.00 0.00 | -1.38 -1.39", "Hf2 | -4.05 0.33 0.07 | 0.17 -0.10 0.02 | 0.04 0.00 | 2.75 2.73", "Zr2 | -1.67 0.28 2.51 | 0.00 0.01 -0.04 | 0.51 0.00 | 2.37 2.65", "O11 | -2.79 1.75 1.28 | 0.02 0.02 0.05 | 0.03 0.00 | -1.42 -1.39", "O12 | -3.48 -0.72 1.80 | -0.02 0.01 0.12 | 0.01 0.00 | -1.38 -1.37", "Zr3 | 0.97 -2.38 2.57 | 0.04 -0.01 0.01 | 0.03 0.00 | 2.72 2.72", "O13 | -2.88 -3.36 -1.22 | -0.18 -0.26 -0.09 | 0.00 0.00 | -1.39 -1.35", "Zr4 | -4.29 -2.41 -2.52 | 0.09 0.10 0.12 | 0.01 0.00 | 2.73 2.74", "Zr5 | -4.29 -2.38 2.58 | -0.04 -0.05 0.00 | 0.03 0.00 | 2.72 2.73", "Zr6 | -4.30 2.66 2.57 | -0.01 -0.02 -0.03 | 0.02 0.00 | 2.73 2.73"]}, "curves_in_HSE06": {"columns": "x | Q in u½Å | the cell's energy in eV above its own minimum, of Al_Hf–H_i(-1) | of Al_Hf–H_i(-2). Brackets mark a point that the curve leaves out, as one charge's electrons are changing their state there or before it, and a dash one that wasn't obtained.", "points": ["-0.32 | -2.40 | 2.543 | (5.700)", "-0.24 | -1.78 | 1.395 | (4.572)", "-0.16 | -1.20 | 0.603 | (3.796)", "-0.13 | -0.99 | 0.398 | (3.593)", "0.00 | 0.00 | 0.000 | (3.176)", "0.14 | 1.07 | 0.230 | 3.223", "0.29 | 2.15 | 0.466 | 2.981", "0.43 | 3.22 | 0.531 | 2.284", "0.57 | 4.29 | 0.628 | 1.427", "0.71 | 5.36 | 0.875 | 0.676", "0.86 | 6.44 | 1.288 | 0.177", "1.00 | 7.51 | 1.850 | 0.000", "1.13 | 8.47 | 2.461 | 0.156", "1.25 | 9.38 | (3.149) | 0.618", "1.37 | 10.28 | – | 1.424", "1.49 | 11.17 | – | 2.632"]}, "host_crystal": {"primitive_cell_Å": ["0.0000 5.0511 0.0000", "-0.0077 0.0000 5.0781", "5.2654 0.0000 -0.0080"], "supercell_matrix": [[-2, 1, -1], [1, -2, -1], [-1, -2, 1]], "nearest_image_Å": 12.5, "means_over_directions_in_r²SCAN": {"optical_permittivity": 4.88, "static_permittivity": 23.6, "mean_longitudinal_optical_phonon_meV": 83}, "masses_of_one_band_and_valley_in_HSE06": {"electron": {"density_of_states": 1.8, "harmonic_mean": 1.8}, "hole": {"density_of_states": 2.5, "harmonic_mean": 1.7}}}, "notes_on_the_results": {"notes_with_values_in_HSE06_unless_they_name_another_method": ["This Al_Hf–H_i(-1) lies 0.60 eV above the lowest that was found at that charge, and so is metastable. The level between the two charges' lowest states is at 3.37 eV from the valence band's edge.", "Al_Hf–H_i(-1) is never the lowest charge (a negative U), by at least 1.04 eV: 0 and -2 are equal at 4.41 eV from the valence band's edge.", "At the other charge's structure Al_Hf–H_i(-2) has a lower electronic state than the one whose values are given: by 0.42 eV in HISS (net spin 0 μB).", "In HSE06, DD-r²SCAN and HISS an atom moves by over 0.6 Å, so one straight vibration describes the change only roughly.", "In HISS the relaxation energy of Al_Hf–H_i(-2) is from a calculated point that the curves leave out, where the carrier has partly spread. The extended curve passes above it, at 4.43 eV, since the spreading lowers that point and the extension can overshoot.", "In r²SCAN a carrier spread over the cell on relaxing, so there are no values."]}, "run_times": ["HSE06 relaxation and search for lower electronic states in our DFT code, 4 runs (145 atoms): 29 to 51 s each on one H100.", "HSE06 in our DFT code: both charges' relaxations, the points of both curves, and the searches for lower electronic states (145 atoms): 265 s on one H100.", "HSE06 relaxation of the perfect supercell, and band edges in the primitive cell, in our DFT code (144 atoms): 24 s on one H200.", "HSE06 electron–phonon couplings with the band edges in our DFT code (145 atoms): 64 s on one H100.", "DD-r²SCAN in our DFT code: both charges' relaxations, the points of both curves, and the searches for lower electronic states (145 atoms): 338 s on one H100.", "DD-r²SCAN relaxation of the perfect supercell, and band edges in the primitive cell, in our DFT code (144 atoms): 24 s on one H200.", "HISS in our DFT code: both charges' relaxations, the points of both curves, and the searches for lower electronic states (145 atoms): 392 s on one H100.", "HISS relaxation of the perfect supercell, and band edges in the primitive cell, in our DFT code (144 atoms): 34 s on one H200.", "r²SCAN in our DFT code: both charges' relaxations, the points of both curves, and the searches for lower electronic states (145 atoms): 1,467 s on 32 vCPUs (AMD EPYC 9755).", "r²SCAN relaxation of the perfect supercell, and band edges in the primitive cell, in our DFT code (144 atoms): 17 s on 32 vCPUs (AMD EPYC)."]}